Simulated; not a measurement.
{"formula": "GaAl3As4", "space_group": "P-43m", "property": "dielectric response", "method": {"name": "r²SCAN perturbation theory, at 0 K", "program": "dft", "known_error": "In our tests against measurements, in r²SCAN, electronic permittivities of main-group and closed-shell compounds were typically 4% too high (65 crystals), and static ones under 20 were 4% off (85, mostly measured at room temperature)."}, "notes": ["The indices and the reflectance, at normal incidence, hold well below the gap and above the vibrations, and the polarisability is by Clausius and Mossotti's relation.", "Tensors have x along a and y in the plane of a and b, and a Born tensor is that of the atom at its site's listed position, with a row for each direction of the field.", "The listed frequencies are harmonic, at Γ and transverse, with each degenerate set given once. Stability away from Γ wasn't calculated.", "The static permittivity is for a cell that keeps its shape, so it leaves out any part from a piezoelectric strain.", "The remaining notes are on the crystal's structure and ground state.", "The gap in r²SCAN is typically 20 to 30% too narrow, by our tests."], "caution": "Some of these results are doubtful; see the notes after them.", "values": {"static_permittivity": 11.0, "electronic_permittivity": 8.95, "ionic_permittivity": 2.02, "refractive_index": 2.99, "principal_refractive_indices": [2.992, 2.992, 2.992], "birefringence": 0.0, "reflectance_below_the_gap": 0.249, "electronic_polarisability_Å3_per_formula_unit": 31.7, "static_permittivity_tensor": [[11.0, 0, 0], [0, 11.0, 0], [0, 0, 11.0]], "electronic_permittivity_tensor": [[8.95, 0, 0], [0, 8.95, 0], [0, 0, 8.95]], "born_charges_e": [{"site": "Ga", "mean": 2.28}, {"site": "Al", "mean": 2.13, "tensor": [[2.01, 0, 0], [0, 2.19, 0], [0, 0, 2.19]]}, {"site": "As", "mean": -2.17, "tensor": [[-2.17, -0.03, -0.03], [-0.03, -2.17, -0.03], [-0.03, -0.03, -2.17]]}], "infrared_active_frequencies_cm-1": [93, 243, 354, 380], "permittivity_that_each_adds": [0.04, 0.46, 1.21, 0.31], "other_optical_frequencies_cm-1": [108, 214, 220, 331], "highest_polar_longitudinal_frequency_cm-1": 395}, "measured": ["Measured on Al0.75Ga0.25As (alloy, F-43m): refractive index 3.027 (film, at 1550 nm, m-line grating coupling)."], "structure": {"cell": {"a": 5.677}, "sites": [["Ga", "1a", 0, 0, 0], ["Al", "3c", 0, 0.5, 0.5], ["As", "4e", 0.2504, 0.2504, 0.2504]], "relaxed_in": "r²SCAN", "starting_structure": "an ordered model of a disordered alloy, made by putting other elements into a structure from the Materials Project or the Crystallography Open Database and relaxing it with the learned potential PET-OMat"}, "ground_state": {"method": "r²SCAN", "program": "dft", "energy_above_hull_meV_per_atom": 3, "magnetic_order": "none"}, "notes_on_the_results": {"notes": ["The k-mesh may be coarse for the vibrations. It wasn't refined further, since a small error in their forces would change the static permittivity by under 4%.", "Of the 2.02 that the ions add to the mean permittivity, 1.21 comes from the vibration at 354 cm⁻¹ (kinetic energy 74% Al and 26% As), 0.46 from that at 243 cm⁻¹ (53% Ga and 46% As) and 0.31 from that at 380 cm⁻¹ (94% Al). The polar vibrations' mean frequency, weighted by what each adds and taken over inverse squares, is 318 cm⁻¹. That leaves out those under 243 cm⁻¹, which together add only 0.04.", "The lowest optical vibration's kinetic energy is 57% As, 29% Ga and 14% Al, and the highest one's 94% Al."]}, "run_times": {"this_property": ["r²SCAN DFPT Γ-point phonons, permittivity and Born charges with their ground state (8 atoms, 5×5×5 k-mesh, 5×5×5 k-mesh for the density and further k-points of its own for the field's response): 24 s on 16 vCPUs (AMD EPYC)."]}}